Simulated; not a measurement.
{"formula": "Ti6MoFe5", "space_group": "Cmmm", "property": "Bader charges", "method": {"name": "r²SCAN, with Bader's analysis of the density", "program": "our DFT code", "known_error": "In our tests on over 100 crystals, our DFT code's and VASP's mean charges of an element differed by 0.01 e in the median, and by about 0.3 e at most, in perchlorates, where our DFT code's match a calculation with all the electrons."}, "notes": ["A Bader charge is not an oxidation state: in a salt it's usually smaller, and in an alloy it also counts how the atoms share the space.", "Our own script averages the atoms' charges, and gives any maximum of the density on a bond between two like atoms of a non-metal or metalloid to those atoms.", "Electrons between the atoms, as in an electride, count as an atom's unless the density has a maximum there.", "The remaining notes are on the crystal's structure and ground state.", "r²SCAN puts the magnetic metals Cr, Fe and Co too low in energy beside many of their compounds, so one that has been made can seem unstable, most of all where that element is among its competing phases.", "r²SCAN can give a metal moments that are too large, or that the real one lacks, and can choose the wrong order."], "structure": {"cell": {"a": 4.263, "b": 12.801, "c": 6.066}, "sites": [["Ti", "4k", 0, 0, 0.2544], ["Ti", "8n", 0, 0.331, 0.2523], ["Mo", "2b", 0.5, 0, 0], ["Fe", "2c", 0.5, 0, 0.5], ["Fe", "4i", 0, 0.1687, 0], ["Fe", "4j", 0, 0.1669, 0.5]], "relaxed_in": "r²SCAN", "starting_structure": "a calculated one from the Alexandria database"}, "values": {"mean_charges_e": {"Ti": 1.18, "Mo": -1.14, "Fe": -1.19}, "mean_basin_volumes_Å3": {"Ti": 10.2, "Mo": 20.0, "Fe": 16.9}}, "ground_state": {"method": "r²SCAN", "program": "our DFT code", "energy_above_hull_meV_per_atom": 50, "magnetic_order": "ferrimagnetic"}, "run_times": {"this_property": ["Our DFT code, r²SCAN single point with Bader charges (12 atoms, 540 k-points, spin-polarised): 1.7 min on 16 vCPUs (Intel Xeon)."]}}